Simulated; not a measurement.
{"formula": "Y6Ru5Zn", "space_group": "Cmmm", "property": "plasma frequency and Fermi velocity", "method": {"name": "r²SCAN", "program": "The DFT code and BoltzTraP2 26.3.1", "known_error": "In our tests on 28 metals, its plasma frequencies missed the measured ones by 13% in the median and were mostly too high, most of all in the magnets Fe and FeSn, at 1.7 and 2.6 times the measured."}, "notes": ["BoltzTraP2 interpolated the bands from 1050 irreducible k-points. The sums over the Fermi surface are at 300 K, without spin–orbit coupling. The plasma frequency is Drude's, unscreened. All electrons are taken to have one mean free path λ, which isn't calculated. Correlations that make electrons heavier are left out."], "values": {"plasma_frequency_eV": 4.14, "rms_fermi_velocity_1e5_m_per_s": 5.15, "resistivity_times_mean_free_path_1e-16_ohm_m2": 16.2, "lowest_plasma_frequency_eV": 3.97, "highest_plasma_frequency_eV": 4.36, "resistivity_times_mean_free_path_along_best_axis_1e-16_ohm_m2": 14.8, "resistivity_times_mean_free_path_along_worst_axis_1e-16_ohm_m2": 18.2}, "structure": {"cell": {"a": 4.838, "b": 14.48, "c": 6.824}, "sites": [["Y", "4k", 0, 0, 0.2414], ["Y", "8n", 0, 0.3299, 0.2467], ["Ru", "2b", 0.5, 0, 0], ["Ru", "4i", 0, 0.1661, 0], ["Ru", "4j", 0, 0.1643, 0.5], ["Zn", "2c", 0.5, 0, 0.5]], "relaxed_in": "r²SCAN", "starting_structure": "a calculated one from the Alexandria database"}, "ground_state": {"method": "r²SCAN", "program": "dft", "energy_above_hull_meV_per_atom": 5, "magnetic_order": "none"}, "notes_on_the_results": {"notes": ["The plasma frequency is 4.36 eV along a, 4.10 along c and 3.97 along b, with a root mean square of 4.14. On their own k-mesh, these sums have 0.49 states per eV and atom at the Fermi level.", "The resistivity times λ is 14.8 × 10⁻¹⁶ Ω m² along a, 15.9 along c and 18.2 along b, with a harmonic mean of 16.2."]}, "run_times": {"this_property": ["r²SCAN single point with band energies, 7 runs (12 atoms, 192 k-points): from 8 s (bands at 168 k-points) to 31 s (bands at 1,050 k-points) on 16 vCPUs (AMD EPYC), summing to 2.2 min.", "BoltzTraP2, band interpolation and Boltzmann transport, 4 runs (12 atoms): from 3 s (7 bands, 70 irreducible k-points) to 9 s (8 bands, 1,050 irreducible k-points) on 4 vCPUs (AMD EPYC), summing to 23 s.", "Together these used 37 vCPU-minutes."]}}